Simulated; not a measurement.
{"formula": "La6BiO12", "space_group": "R-3", "property": "magnetic moments under pressure", "method": {"name": "r²SCAN, from cells of slightly less and more volume with the shape and atoms relaxed, at 0 K", "program": "dft", "known_error": "In our tests of r²SCAN on three strongly magnetic metals, the net moment's fall with pressure was within 12% of the measured one in two of them, but three times too small in YFe₂, and in 29 crystals whose d ln m/d ln V was 1 or more, another meta-GGA found no magnetic order in half, and typically differed by a factor of two in the rest."}, "notes": ["The values leave out spin–orbit coupling.", "The remaining notes are on the crystal's structure and ground state.", "Without a U, r²SCAN can turn an insulating oxide or halide with moments into a metal.", "r²SCAN can give a metal moments that are too large, or that the real one lacks, and can choose the wrong order."], "caution": "Some of these results are doubtful; see the notes after them.", "structure": {"cell": {"a": 10.46, "c": 9.962}, "sites": [["La", "18f", 0.0495, 0.2576, 0.652], ["Bi", "3a", 0, 0, 0], ["O", "18f", 0.0371, 0.2261, 0.4028], ["O", "18f", 0.0425, 0.1933, 0.8915]], "relaxed_in": "r²SCAN", "starting_structure": "a calculated one from the Alexandria database"}, "values": {"log_moment_slope_with_log_volume": 0.23, "hydrostatic_bulk_modulus_GPa": 128}, "ground_state": {"method": "r²SCAN", "program": "dft", "energy_above_hull_meV_per_atom": 36, "magnetic_order": "ferromagnetic"}, "notes_on_the_results": {"notes": ["With 2% less and more volume (steps of 0.02 in ln V), and the shape and atoms relaxed, in the same magnetic order, the pressure changes by +2.67 and −2.44 GPa, which is a bulk modulus of 128 GPa. Each 1% of volume changes a by 0.34% and c by 0.33%.", "The integral of the spin density's size, which is 0.06 μB per atom, changes by −0.46% when squeezed and by +0.46% when stretched, so d ln m/d ln V is 0.23. The net moment doesn't change.", "Its elastic constants didn't settle whether the structure is mechanically stable, and these results are for it with its symmetry kept.", "The remaining notes are on the crystal's structure and ground state.", "The ground state's Fermi level lies less than 0.1 eV below a gap of about 2.4 eV, with 1 hole between them for every 19 atoms."]}, "run_times": {"this_property": ["r²SCAN relaxation in a fixed cell, 5 runs (19 atoms, 7×7×7 k-mesh, spin-polarised): from 46 s (1 step) to 4.6 min (5 steps) on 16 vCPUs (AMD EPYC), summing to 13 min."]}}